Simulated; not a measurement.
{"formula": "Ca3Pd2As3", "space_group": "Cmcm", "property": "relaxed structure and formation energy", "method": {"name": "r²SCAN", "program": "dft", "known_error": "On compounds other than oxides and halides in our tests, it missed measured formation enthalpies by 0.06 eV per atom and volumes by 1.6% on average. Its competing phases and elements may have used any of our builds. Put on one zero, their energies agreed within 0.13 meV per atom in nine of ten, but about one magnetic run in fifty ended in another state."}, "notes": ["A learned potential took the relaxation's first steps, and DFT finished it. No distortion of lower symmetry was looked for, except any that an order of spins or orbitals brings, so the crystal may be unstable against one.", "The hull is built from a list of measured and predicted phases of these elements, in the same method. Most of those were relaxed by a learned potential and then loosely by DFT, which in a few left the potential's cell as it was.", "In our tests the cohesive energies of 22 transition metals missed by 0.4 eV per atom on average, and a compound carries its elements' errors in proportion.", "The states at the Fermi level are averaged over about 0.1 eV.", "A label such as Ca1 counts that element's sites, in the structure's order.", "The formation energy is relative to fcc Ca, fcc Pd (ferromagnetic in r²SCAN, unlike the real metal; the moments lower that metal by about 10 meV per Pd atom) and black As (not its usual form).", "Our list of phases has no other structure of this formula, so none was compared."], "caution": "Some of these results are doubtful; see the notes after them.", "values": {"formation_energy_eV_per_atom": -1.101, "energy_above_hull_meV_per_atom": 15, "cohesive_energy_eV_per_atom": 3.98, "band_gap_eV": 0.0, "states_at_fermi_level_per_eV_per_atom": 0.29, "unenhanced_sommerfeld_coefficient_mJ_per_K2_per_mol_of_atoms": 0.68, "density_g_per_cm3": 5.31, "volume_Å3_per_atom": 21.8, "magnetic_order": "none", "dimensions_of_bonding": 3, "is_polar": false, "nearest_neighbours_Å": {"As–As": 2.46, "Pd–As": 2.48, "Ca–Pd": 3.02, "Ca–As": 3.03}, "neighbours": {"Ca1": "4 Pd at 3.02 Å and 5 As (2 at 3.03, 1 at 3.10 and 2 at 3.14 Å)", "Ca2": "7 As at 3.09 to 3.29 Å and 4 Pd (1 at 3.11, 2 at 3.15 and 1 at 3.27 Å)", "Pd": "3 As (2 at 2.48 and 1 at 2.54 Å) and 5 Ca (2 at 3.02, 1 at 3.11 and 2 at 3.15 Å) [PdAs₃ trigonal plane]", "As1": "2 Pd at 2.54 Å (104° apart) and 7 Ca (1 at 3.10, 2 at 3.14 and 4 at 3.22 Å)", "As2": "1 As at 2.46 Å, 2 Pd at 2.48 Å and 6 Ca at 3.03 to 3.29 Å"}, "shortest_distances_of_other_pairs_Å": {"Ca–Ca": 3.79}, "lowest_mixture_of_other_formulas": [{"formula": "CaPdAs", "space_group": "P-6m2", "share_of_atoms": 0.75, "formation_energy_eV_per_atom": -1.058, "structure_is_by_analogy": true}, {"formula": "CaAs", "space_group": "P-62m", "share_of_atoms": 0.25, "formation_energy_eV_per_atom": -1.288, "structure_is_from": "the Materials Project"}], "energy_above_that_mixture_meV_per_atom": 15}, "structure": {"cell": {"a": 4.28, "b": 10.789, "c": 15.104}, "sites": [["Ca", "4c", 0, 0.0894, 0.25], ["Ca", "8f", 0, 0.3696, 0.0981], ["Pd", "8f", 0, 0.3435, 0.6176], ["As", "4c", 0, 0.8021, 0.25], ["As", "8f", 0, 0.0912, 0.0491]], "relaxed_in": "r²SCAN", "before_relaxation": {"source": "a calculated one from the Alexandria database", "space_group": "Cmcm", "cell": {"a": 4.383, "b": 10.677, "c": 14.597}, "sites": [["Ca", "4c", 0, 0.1261, 0.25], ["Ca", "8f", 0, 0.4042, 0.1095], ["Pd", "8f", 0, 0.3057, 0.6002], ["As", "4c", 0, 0.8299, 0.25], ["As", "8f", 0, 0.1106, 0.0358]]}}, "notes_on_the_results": {"notes": ["The crystal's relaxation moved far from the starting structure.", "Through its 5 As, Ca1 shares faces with 2 Ca, edges with 4 Ca and 4 Pd, and corners with 14 Ca (Ca–As–Ca 86 to 137°) and 2 Pd. Through its 7 As, Ca2 shares faces with 4 Ca, edges with 7 Ca and 4 Pd, and corners with 10 Ca and 6 Pd. Through its 3 As, Pd shares edges with 6 Ca, and corners with 7 Ca and 3 Pd (Pd–As–Pd 104 to 119°).", "No moments survive from a start with parallel spins.", "Its electrons could fill whole bands, but these overlap the next by at least 1.97 eV."]}, "run_times": {"relaxation_and_ground_state": ["The learned potential PET-MAD, first guess at the structure, which DFT may not use (16 atoms): 19 s on 4 vCPUs (Intel Xeon).", "r²SCAN single point, 4 runs (16 atoms): from 11 s (40 k-points, spin-polarised) to 55 s (288 k-points) on 4 vCPUs, summing to 1.8 min.", "r²SCAN relaxation (16 atoms, 120 k-points, 9 steps): 58 s on 4 vCPUs (AMD EPYC 9R45).", "r²SCAN single point with band energies (16 atoms, 180 k-points, bands at 150 k-points): 3 s on one H100 GPU.", "Together these used 12 vCPU-minutes and 3 s of an H100."]}}